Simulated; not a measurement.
{"formula": "AgGa5Se8", "space_group": "C2", "property": "refractive index and optical absorption", "method": {"name": "r²SCAN by independent particles, moved to HSE06's gap, without excitons, local fields, phonons or spin–orbit coupling", "program": "dft", "known_error": "In our tests on 54 crystals with direct gaps over 1.2 eV, it missed the refractive index measured below the gap by 3% on average, while Abbe numbers were about a quarter too high, and absorption near the edge was often only half the measured."}, "notes": ["The onsets share the error of HSE06's gap. In our tests on 80 compounds of Cu or Ag, HSE06 missed the measured gap by 0.35 eV on average, and was usually too narrow.", "The remaining notes are on the crystal's structure and ground state.", "r²SCAN puts Cu's and Ag's filled d levels too high, so such a compound's gap is typically 0.6 to 1.1 eV too narrow, and can close."], "caution": "Some of these results are doubtful; see the notes after them.", "values": {"refractive_index_at_long_wavelengths": 2.65, "electronic_permittivity": 7.04, "refractive_index_at_589_nm": 2.91, "refractive_index_at_589_nm_by_polarisation": {"at 19° from c": 2.87, "at 19° from a": 2.92, "along b": 2.94}, "birefringence_at_long_wavelengths": 0.028, "birefringence_at_589_nm": 0.074, "abbe_number": null, "onset_of_direct_absorption_at_1_per_μm_eV": 1.8, "onset_above_band_gap_eV": 0.56, "onset_of_direct_absorption_at_10_per_μm_eV": 2.86, "direct_absorption_at_589_nm_per_μm": 1.3, "efficiency_of_an_ideal_solar_cell_0.5_μm_thick_by_direct_absorption_percent": 21.1}, "structure": {"cell": {"a": 7.946, "b": 11, "c": 7.99, "beta": 90.55}, "sites": [["Ag", "2a", 0, 0, 0], ["Ga", "2a", 0, 0.4788, 0], ["Ga", "2b", 0, 0.0108, 0.5], ["Ga", "2b", 0, 0.4932, 0.5], ["Ga", "4c", 0.2356, 0.2445, 0.2505], ["Se", "4c", -0.0001, 0.6218, 0.248], ["Se", "4c", 0.0224, 0.1374, 0.7376], ["Se", "4c", 0.2432, 0.8689, 0.4907], ["Se", "4c", 0.2433, 0.3534, 0.9927]], "relaxed_in": "r²SCAN", "starting_structure": "a guess, made by putting other elements into another crystal's structure, and relaxing or resizing it with learned potentials"}, "ground_state": {"method": "r²SCAN", "program": "dft", "energy_above_hull_meV_per_atom": 6, "magnetic_order": "none"}, "notes_on_the_results": {"notes": ["Every transition is moved up by 0.52 eV, which makes the least direct gap 1.24 eV, as in HSE06. That is also its band gap.", "The transition across r²SCAN's least direct gap, at Γ, is weak: its Kane energy 2|p|²/m is 0.38 eV, as a mean over polarisations. The first transition at that point whose mean Kane energy is 1 eV or more lies 1.10 eV higher.", "Direct absorption that is under 1 per μm, but can still matter in a thick piece, begins at the least direct gap of 1.24 eV.", "Some polarisation reaches 1 per μm at 1.49 eV, and at 2.24 eV all of them do, a spread of 0.75 eV. The first polarisation lies nearly perpendicular to the bc plane and the last at 14° from c, 84° apart.", "Up to 8 eV, the mean ε₂, smoothed by 0.1 eV, has a peak of 9.8 at 5.3 eV.", "Light of 589 nm lies above the direct gap, so the index there is the real part of a complex one, which we haven't tested and which can change fast with the wavelength. The mean index rises by 0.2753 from 656 to 486 nm, for an Abbe number of 6.9, which doesn't count, since the crystal absorbs at or near those wavelengths.", "Sunlight (AM1.5G) offers 38.0 mA/cm² above the band gap of 1.24 eV, of which a film 500 nm thick on a mirror, with no reflection at its front, absorbs 24.5. With only the radiative loss of a perfect absorber with that gap, a film's efficiency would be 21.1%."]}, "run_times": {"this_property": ["HSE06 single point with band energies (14 atoms, 48 k-points, bands at 3 k-points): 55 s on 16 vCPUs (AMD EPYC).", "r²SCAN single point with independent-particle optics (14 atoms, 128 k-points, 64-point k-mesh for the optics, 170 bands, k·p interpolation between the k-points): 45 s on 16 vCPUs (AMD EPYC).", "r²SCAN single point with independent-particle optics (14 atoms, 128 k-points, 1 k-point for the optics, 22 empty bands): 35 s on 16 vCPUs (AMD EPYC).", "Together these used 36 vCPU-minutes."]}}